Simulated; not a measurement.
{"material": "amorphous Si₇₂Ca₁₇B₁₁ oxynitride with 59% N", "nominal_atomic_percent": {"B": 4.64, "Ca": 7.17, "N": 34.11, "O": 23.71, "Si": 30.37}, "how_its_cells_were_made": "The learned potential PET-MAD-S 1.6 cooled 6 melts of about 100 atoms (starting temperature 3900 to 4300 K) at 110 to 120 K/ps, with its pressure corrected to DFT's, to 45% of their starting temperature, and then to 300 K in a few ps. VASP, in r²SCAN+rVV10 without spin, then relaxed each glass's atoms and volume at 0 K. Springs kept the hot anions from pairing. So fast a quench leaves more disorder than a real glass has, and the composition may really crystallise or unmix.", "caution": "Some of these results are doubtful; see the notes after them.", "cell": "Number 3 of 6. One cell's values scatter about the glass's.", "atoms_in_the_cell": {"B": 5, "Ca": 7, "N": 33, "O": 23, "Si": 29}, "structure": {"method": "A learned potential's quench, last relaxed in r²SCAN+rVV10 by our DFT code.", "cubic_cell_side_angstrom": 10.647, "positions_angstrom": {"B": [[4.34, 10.27, 8.22], [8.73, 1.49, 3.29], [8.5, 3.16, 1.46], [2.05, 6.67, 3.2], [3.95, 4.82, 2.62]], "Ca": [[0.17, 3.93, 3.0], [5.84, 2.78, 3.3], [0.54, 7.62, 0.68], [0.11, 7.85, 6.06], [7.6, 0.27, 6.38], [2.21, 10.62, 3.36], [4.48, 4.69, 7.95]], "N": [[9.26, 8.15, 3.8], [0.29, 5.8, 7.32], [2.99, 10.05, 8.08], [2.14, 10.42, 10.61], [8.42, 2.71, 2.81], [6.92, 4.42, 8.78], [4.8, 0.37, 9.44], [4.79, 7.33, 5.34], [10.32, 3.58, 9.03], [3.43, 5.85, 10.35], [9.69, 1.06, 7.76], [3.97, 7.05, 7.85], [7.14, 6.4, 4.12], [5.25, 9.56, 7.18], [2.48, 7.87, 2.58], [6.84, 9.2, 4.96], [8.71, 9.17, 7.62], [4.22, 2.36, 7.4], [8.91, 6.41, 9.03], [0.76, 9.58, 7.51], [6.71, 7.29, 8.43], [2.57, 0.71, 5.69], [8.88, 0.31, 3.81], [4.8, 4.94, 3.91], [0.87, 3.1, 6.49], [1.93, 3.44, 0.21], [2.74, 5.47, 6.01], [4.43, 3.93, 1.71], [3.15, 2.98, 4.89], [4.91, 3.12, 9.95], [2.57, 5.26, 3.1], [10.55, 9.69, 9.82], [8.39, 6.95, 6.19]], "O": [[5.42, 1.4, 5.07], [10.13, 6.15, 1.99], [6.73, 2.04, 7.93], [2.32, 4.42, 8.4], [4.66, 8.34, 9.75], [0.02, 1.49, 0.42], [9.39, 5.29, 4.42], [0.66, 5.68, 10.08], [0.59, 9.72, 4.55], [7.34, 3.13, 0.7], [4.25, 9.5, 4.03], [0.11, 9.94, 1.96], [4.26, 9.67, 1.45], [3.77, 1.47, 1.15], [2.45, 8.39, 5.96], [0.89, 1.98, 3.86], [8.88, 3.36, 6.89], [0.88, 6.67, 4.07], [1.98, 8.0, 9.54], [6.58, 5.61, 0.17], [9.72, 3.65, 0.97], [6.95, 4.42, 6.06], [5.19, 7.39, 2.65]], "Si": [[7.98, 5.52, 5.32], [10.18, 2.6, 7.58], [1.48, 4.69, 6.99], [10.0, 9.74, 3.54], [1.65, 2.16, 5.26], [8.29, 7.59, 7.78], [0.22, 3.02, 10.56], [3.81, 0.07, 0.26], [4.06, 1.81, 5.85], [5.3, 8.13, 8.21], [7.81, 7.91, 4.74], [5.15, 1.91, 8.68], [6.32, 4.01, 10.42], [3.65, 3.01, 0.58], [7.38, 3.5, 7.44], [1.63, 9.58, 9.09], [5.48, 6.49, 3.99], [5.25, 9.04, 5.34], [2.14, 9.94, 6.61], [2.13, 4.93, 9.97], [0.49, 10.61, 0.46], [10.27, 5.38, 8.79], [9.98, 6.61, 3.48], [3.43, 7.25, 9.51], [9.94, 10.13, 8.21], [3.25, 4.63, 4.62], [7.29, 6.01, 9.38], [3.39, 7.08, 6.27], [4.03, 8.52, 2.61]]}}, "density": {"method": "The volume that VASP's r²SCAN+rVV10 gave after the learned potential's quench.", "known_error": "It was 4% from the measured density (root mean square) in 45 oxide glasses and dense films.", "g_per_cm3": 2.72}, "thermal_conductivity": {"method": "Calculated by the harmonic theory of Allen and Feldman, in r²SCAN+rVV10 without spin, by our plane-wave PAW DFT code. That relaxed the cell's atoms again at its volume, to 0.003 eV/Å, and found its force constants by perturbation theory, at 500 eV and Γ. They were interpolated to 4×4×4 wavevectors, with the long-ranged forces of the Born charges. A mode's diffusivity sums its couplings to the others by the heat flux, and we gave that sum's delta function a Gaussian's standard deviation of 1.7 meV, which is four spacings of the lower half of the modes. The modes have Bose–Einstein statistics, and the structure is frozen at every temperature. Anharmonicity, the long free paths of sound waves, any electrons' heat and a film's interfaces are left out.", "known_error": "It usually reads low, and it failed its check on films. For about 55 bulk oxide glasses at room temperature, it gave a median 0.8 of the measured value, and 0.65 to 1.1 for eight in ten. About a quarter of those were measured as diffusivities, which we multiplied by our own heat capacities. For 19 oxide and nitride films the median was 0.8 too, but that range was 0.5 to 1.6, and it predicted the changes between one laboratory's films no better than assuming none. In–Zn and In–Ga–Zn oxides read 0.45 to 0.75, and no oxide of Hf or Zr could be checked. Other temperatures are nearly unchecked, and the cold values can be much lower still, as Si₃N₄'s was at 100 K.", "at_300_k_w_per_m_k": 0.936, "along_x_y_and_z_at_300_k_w_per_m_k": [0.946, 1.06, 0.804], "by_temperature_w_per_m_k": {"100 K": 0.408, "150 K": 0.603, "200 K": 0.748, "250 K": 0.855, "300 K": 0.936, "400 K": 1.05, "500 K": 1.11, "600 K": 1.16}}, "dielectric_response": {"method": "Perturbation theory in r²SCAN+rVV10 by our DFT code, on a shifted 2×2×2 mesh, with the ions' part from the harmonic modes at Γ. One soft mode can dominate that part in a cell.", "known_error": "These weren't themselves checked against measurements. In 356 oxide cells both constants were a median 2% above those of a method in VASP, whose static constant erred by about 25% against measured oxides. That one was 1.6 to 1.8 times too high for five of nine films with much La or Zr, and only 0.4 to 0.6 of the four highest measured constants, those of Nb₂O₅, SrTa₂O₆, LaLuO₃ and a bismuth borate.", "electronic_dielectric_constant": 3.28, "static_dielectric_constant": 8.11, "mean_born_charges_e": {"B": 2.06, "Ca": 2.43, "N": -2.24, "O": -1.93, "Si": 3.13}}, "notes_on_the_results": {"caution": ["In this cell, as last relaxed in r²SCAN+rVV10 by our DFT code, boron has only two neighbours within 2 Å at 1 of 5 sites. The learned potential's fast quench often leaves such atoms, which a real glass needn't have. In r²SCAN+rVV10, cells with them typically have a harmonic mode at 1,800 to 2,100 cm⁻¹, which cells without them lack."]}, "run_times": ["r²SCAN+rVV10 relaxation, perturbation theory with a field and Allen–Feldman sums in our DFT code (97 atoms): 402 s on 16 vCPUs (AMD EPYC)."]}